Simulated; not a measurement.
{"fragment": "cyclo[CH2CH2CH2CH2CHCH]", "formula": "C6H10", "face": "hexagonal MoSi₂(10-11)", "about": "Part of a network of reactions for the thermal atomic layer deposition of MoSi2 on itself. The slab was cut from the crystal at rev-vdW-DF2's lattice (a = 4.612, c = 6.600 Å), and is 6.8 Å thick, with its lowest 45% of atoms held and Si outermost. In rev-vdW-DF2 it had the lowest surface energy, by only 0.7%, of 24 endings of 6 low-index faces that aren't polar, each in its smallest cell, at chemical potentials midway between those of the film's equilibria with its two neighbouring solids. In rev-vdW-DF2's tests of this slab with Cl, CO and an adatom, a finer k-mesh than the energies' moved an energy of adsorption by up to 0.02 eV (1.5%), a wider cell (where the site was the same) by 0.02 eV (1.3%), and more held layers by 0.03 eV (2.0%), where the percentages are of those energies' mean size. The solid MoSi2 of a cycle's reactions is the usual form, against which this one's static energy is +0.028 eV an atom in rev-vdW-DF2. The film is taken to be this form of the crystal, though it may grow in another, or be amorphous.", "method": "Plane-wave PAW DFT. rev-vdW-DF2 made the structures and vibrations, from starts that learned potentials proposed, and r²SCAN+rVV10, optB88-vdW and RPBE are single points on those structures. optB88-vdW is close kin to rev-vdW-DF2, so their agreement shows little, and RPBE has no dispersion, so it binds large fragments too weakly. A star marks what is adsorbed. Each fragment is alone in its cell on a clean face, where a film that grows is crowded and rough. Energies are electronic, with no zero-point energy unless they say so. The slab is Mo18Si42, with its lowest 27 atoms held, in a cell of 1.07 nm² by 25 Å, with a dipole correction. Its k-mesh is 2×2 shifted for structures and 3×3 for energies, which are extrapolated from a Gaussian smearing of 0.2 eV. Each energy had a search for lower electronic states. rev-vdW-DF2's also tested for a magnet, and the other methods have spin only where it found one. Free molecules and solids were relaxed in rev-vdW-DF2 too, in cells and meshes of their own, and each method has one cutoff for them and the slab. Atoms count as bonded within 1.22 times the sum of their covalent radii plus 0.1 Å, and hollows of different stacking aren't told apart. Wavenumbers are with the slab held still, so by the reduced mass the stretch of a bond to one of its atoms is too low, by up to about half where that atom is much the lighter.", "search": "The learned potential PET-MAD relaxed 112 starts, which were made by docking it at random sites. It then tried 96 changes to the lowest. Another learned potential relaxed 144 more starts. DFT relaxed 5 of the proposed structures.", "known_errors": ["Against 9 binding energies of H, O and small molecules on Ru, Rh and Ir, derived from measurements, the mean absolute error was 0.33 eV (29% of the mean size) in rev-vdW-DF2, 0.49 (43%) in r²SCAN+rVV10, 0.33 (29%) in optB88-vdW and 0.29 (25%) in RPBE. In rev-vdW-DF2, all of them were too strong. RPBE's error is mostly that of NH₃ and two alkanes, which it binds too weakly or not at all. In rev-vdW-DF2, 7 differences between them of over 0.2 eV (0.61 on average) were 25% off, and 100% had the right sign. So rev-vdW-DF2 missed our pass mark (0.2 eV and 25%, with differences under 50% off and 85% right in sign). Trends between faces are barely tested. No measured case had a halogen, a precursor or a large ligand, or was on Mo or a compound.", "A random 75 early fragments were searched again, about three times as hard and from another seed. In rev-vdW-DF2 that found a state over 0.1 eV lower (3% of a mean formation energy) in 6 of them, by at most 0.8 eV. The larger ones among them had had about 50 to 65 starts on PET-MAD, where later ones have 112."], "adsorption_energy_eV": {"reaction": "cyclo[CH2CH2CH2CH2CHCH](g) → cyclo[CH2CH2CH2CH2CHCH]*", "rev-vdW-DF2": -1.4, "r²SCAN+rVV10": -1.63, "optB88-vdW": -1.39, "RPBE": -0.51, "range": "1.12 eV, 91% of their mean size (0.24 eV without RPBE)", "signs": "agree"}, "formation_energy_eV": {"reaction": "6 CH4(g) → cyclo[CH2CH2CH2CH2CHCH]* + 7 H2(g)", "rev-vdW-DF2": 3.83, "r²SCAN+rVV10": 4.29, "optB88-vdW": 3.82, "RPBE": 5.52, "range": "1.70 eV, 39% of their mean size (0.47 eV without RPBE)", "signs": "agree"}, "desorption": {"about": "Whole, by detailed balance with an ideal gas, assuming that every collision sticks with no barrier, on 15 sites a nm². It may react sooner. The adsorbate's atoms vibrate harmonically on a rigid slab, with imaginary modes and those under 50 cm⁻¹ raised to that, which understates the entropy of what is loosely bound.", "°C": [200, 300, 400], "rev-vdW-DF2_zero_point_change_on_adsorbing_eV": 0.04, "free_energy_of_adsorption_at_10_Pa_eV": {"rev-vdW-DF2": [-0.02, 0.26, 0.54], "r²SCAN+rVV10": [-0.24, 0.04, 0.31], "optB88-vdW": [-0.01, 0.27, 0.55]}, "log10_rate_constant_per_s": {"rev-vdW-DF2": [3.8, 6.2, 7.9], "r²SCAN+rVV10": [1.4, 4.2, 6.2], "optB88-vdW": [3.9, 6.3, 8.0], "range": [2.5, 2.1, 1.8]}, "unbound_at_this_structure_or_too_weakly_bound_for_a_rate_in": ["RPBE"]}, "in_rev-vdW-DF2": {"bonded": "C to 1 Si (×2)", "bonds_to_the_slab_Å": {"C1–Si(s)": [1.94], "C3–Si(s)": [1.91]}, "own_bonds_Å": {"C1–C3": 1.54, "C3–C5": 1.53, "C5–C8": 1.54, "C8–C11": 1.53, "C1–C14": 1.53, "C11–C14": 1.54}, "bader_charge_e": -1.13, "bader_charges_e": {"C1": -0.59, "C3": -0.64, "C5": 0.05, "C8": 0.05, "C11": 0.05, "C14": 0.05}, "work_function_eV": {"clean": 5.07, "with_it": 4.39}, "largest_move_of_a_slab_atom_Å": 0.3, "wavenumbers_cm-1": "42 86 93 176 233 235 304 309 440 472 605 668 789 820 856 873 905 952 1014 1016 1027 1057 1065 1094 1160 1168 1234 1241 1253 1287 1300 1305 1320 1329 1427 1428 1433 1443 2856 2892 2909 2911 2915 2919 2955 2957 2965 2969", "poses_and_their_eV_above_it_on_the_structures_mesh": [["C to 1 Si (×2)", 0.0], ["C to 1 Si (×2)", 0.03], ["C to 1 Si (×2)", 0.1], ["C to 1 Si (×2)", 0.11]], "structure_Å": "C1 0.00 0.00 1.71; H2 0.68 0.86 1.84; C3 -1.44 0.53 1.65; H4 -2.11 -0.36 1.62; C5 -1.79 1.33 2.91; H6 -1.13 2.21 2.98; H7 -2.82 1.70 2.87; C8 -1.59 0.43 4.14; H9 -2.34 -0.38 4.11; H10 -1.79 1.00 5.06; C11 -0.19 -0.19 4.20; H12 0.56 0.61 4.36; H13 -0.11 -0.87 5.06; C14 0.18 -0.94 2.91; H15 -0.48 -1.82 2.78; H16 1.21 -1.31 2.96; Si(s) 0.44 -0.69 -0.04; Si(s) -1.68 1.35 -0.06"}, "run_times": ["a search for a fragment's poses with the learned potential PET-MAD (76 atoms): 675 s on 16 vCPUs (AMD EPYC).", "relaxations with a learned potential, and not DFT (76 atoms): 23 s on one shared H100.", "rev-vdW-DF2 relaxation of a slab, 6 runs (60 to 76 atoms): 35 to 640 s each on 16 vCPUs (AMD EPYC, Intel Xeon).", "rev-vdW-DF2 single point on a slab, with a search for lower electronic states, 3 runs (60 to 76 atoms): 21 to 170 s each on 16 vCPUs (AMD EPYC, Intel Xeon).", "r²SCAN+rVV10 single point on a slab, with a search for lower electronic states, 2 runs (60 to 76 atoms): 94 to 176 s each on 16 vCPUs (Intel Xeon).", "optB88-vdW single point on a slab, with a search for lower electronic states, 2 runs (60 to 76 atoms): 38 to 43 s each on 16 vCPUs (Intel Xeon).", "RPBE single point on a slab, with a search for lower electronic states, 2 runs (60 to 76 atoms): 33 to 40 s each on 16 vCPUs (Intel Xeon).", "rev-vdW-DF2 force constants of an adsorbate by finite differences in the DFT code, 3 runs (76 atoms): 540 to 1,194 s each on 16 vCPUs (Intel Xeon)."]}